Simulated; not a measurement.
{"formula": "PdTeBrCl", "space_group": "P-1", "property": "orbital make-up of the electronic states", "method": {"name": "r²SCAN+rVV10, with Löwdin's projections of the states", "program": "our DFT code", "known_error": "In our tests on 61 crystals, our DFT code and VASP agreed within 0.05 eV on a centre and 1 point on a share nine times in ten, but another choice of orbitals often changes a share by 10 to 60% of itself, and typically moves a centre by 0.1 eV, or by 0.3 for an early metal's d and 0.7 for a metal's p."}, "notes": ["Our DFT code projects the states on free atoms' orbitals, made orthogonal by Löwdin's method, and our own script averages over energy, so counts and shares are approximate.", "A shell's centre is the mean energy of the middle 80% of its filled states, over all its element's atoms, and its marks are the means around their 10% and 90% points. Its count includes its share of the bonds, so a formally empty shell has one too.", "The shares of the highest filled and the lowest empty state are means over any states that are degenerate with them. Those within 0.3 eV can differ, since a flatter band nearby can outweigh that state.", "The rest of the states lies in shells that aren't named, such as most elements' outer s, or in no orbital, as between the atoms. Most metals' empty p shells aren't projected on, so their neighbours' counts and shares take in part of that weight.", "These states are calculated without spin–orbit coupling, which would split Br 4p and Te 5p."], "caution": "The crystal's structure or ground state is in some doubt; see the notes after the results.", "values": {"filled_shells": {"Pd 4d": {"electrons_per_atom": 9.1, "centre_eV": -2.61, "lower_mark_eV": -4.6, "upper_mark_eV": -0.9}, "Te 5s": {"electrons_per_atom": 1.9, "centre_eV": -11.04, "lower_mark_eV": -13.2, "upper_mark_eV": -4.8}, "Te 5p": {"electrons_per_atom": 3.5, "centre_eV": -3.52, "lower_mark_eV": -6.2, "upper_mark_eV": -0.6}, "Br 4p": {"electrons_per_atom": 5.3, "centre_eV": -2.66, "lower_mark_eV": -4.6, "upper_mark_eV": -0.6}, "Cl 3p": {"electrons_per_atom": 5.4, "centre_eV": -2.68, "lower_mark_eV": -5.0, "upper_mark_eV": -1.1}}, "shares_within_0.3_eV_of_the_valence_band_top_percent": {"Pd 4d": 30, "Br 4p": 27, "Te 5p": 22, "Cl 3p": 14, "Te 5s": 4, "the rest": 3}, "shares_within_0.3_eV_of_the_conduction_band_bottom_percent": {"Te 5p": 41, "Pd 4d": 30, "Br 4p": 16, "Cl 3p": 8, "the rest": 5}, "shares_of_the_highest_filled_state_percent": {"Br 4p": 28, "Te 5p": 27, "Pd 4d": 24, "Cl 3p": 14, "Te 5s": 3, "the rest": 4}, "shares_of_the_lowest_empty_state_percent": {"Te 5p": 41, "Pd 4d": 33, "Br 4p": 14, "Cl 3p": 6, "the rest": 6}}, "structure": {"cell": {"a": 4.015, "b": 6.819, "c": 7.919, "alpha": 71.22, "beta": 84.09, "gamma": 85.25}, "sites": [["Pd", "2i", 0.235, 0.2562, 0.4908], ["Te", "2i", 0.3166, 0.9891, 0.3211], ["Br", "2i", 0.1816, 0.48, 0.7009], ["Cl", "2i", 0.3104, 0.8054, 0.9316]], "relaxed_in": "r²SCAN+rVV10", "starting_structure": "a calculated one, made by putting other elements into a structure from the Materials Project or the Crystallography Open Database and relaxing it with the learned potential PET-OMat"}, "ground_state": {"method": "r²SCAN+rVV10", "program": "our DFT code", "energy_above_hull_meV_per_atom": 4, "magnetic_order": "none"}, "notes_on_the_results": {"notes": ["Energies are from the valence-band top, and states are counted down to −12 eV, or −17 for Te 5s, Te 5p, Br 4p and Cl 3p. A shell may have gaps between its marks, so its centre is a mean and needn't be a level. Weight in a distant band can pull a mark far out, and the centre too.", "The remaining notes are on the crystal's structure and ground state.", "In our tests on compounds of Rh, Ir, Pd, Pt or Au with oxygen or a halogen, so narrow a gap in r²SCAN+rVV10 was typically 45 to 65% narrower than HSE06's, which may itself be too wide."]}, "run_times": {"this_property": ["Our DFT code, r²SCAN+rVV10 single point with density of states (8 atoms, 112 k-points, 1,008-point k-mesh for the density of states): 18 s on 16 vCPUs (AMD EPYC)."]}}